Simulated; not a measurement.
{"molecule": "HfCpH3", "what": "How (cyclopentadienyl)trihydridohafnium ionises, takes up an electron and breaks into ions, in the gas", "formula": "C5H8Hf", "ligands": {"Cp": "cyclopentadienyl"}, "about": "Each species is calculated as one molecule in vacuum, in its lowest form found. Molecules are chosen to fill series, and some have never been made.", "series": ["The ions of MCpH3, in the gas", "The ions of HfH3X, in the gas", "The ions of HfCpX3, in the gas", "The ions of HfCp₄₋ₙHₙ, in the gas", "The ions of HfCpHₙ, in the gas", "Ions by the loss of Cp from MCpH3, in the gas", "Ions by the loss of X from HfH3X, in the gas", "Ions by the loss of Cp from HfCpX3, in the gas", "Ions by the loss of Cp from HfCpHₙ, in the gas", "Ions by the loss of H from MCpH3, in the gas", "Ions by the loss of H from HfH3X, in the gas", "Ions by the loss of X from HfCpX3, in the gas", "Ions by the loss of H from HfCp₄₋ₙHₙ, in the gas", "Ions by the loss of H from HfCpHₙ, in the gas"], "method": {"program": "PySCF 2.15.1, with density fitting. Our own code converges most of its orbitals, by direct minimisation, moves the atoms, and does some of its sums in a faster order.", "structures": "Relaxed in ωB97X-D3(BJ) and def2-TZVP (def2-SVP on C and H past 12 atoms), with core potentials beyond Kr, and with diffuse s and p functions for an anion. Differences of its forces gave the harmonic vibrations. Hirshfeld's charges and spins rest on spherical, spin-restricted Hartree–Fock atoms in their ground configurations, with fractional fillings.", "search": "A neutral's shapes, conformers and spins were searched with the learned potential OrbMol-v2, and then with DFT. Each ion was relaxed in its likely spins, first in def2-SVP, from the neutral's structure, from forms that the potential proposed and, with up to 8 atoms, from stretched and bent ones. It's the lowest form that any start reached, even if its bonds changed. Other isomers weren't searched for, and may lie lower.", "energies": "Differences of single points on those structures, with all electrons and scalar relativity (X2C), in x2c-TZVPPall with diffuse s, p and d functions (on H, x2c-TZVPall with a diffuse s). Each electronic state is the lowest found in ωB97X-D3(BJ), and the other methods start from it. Open shells are unrestricted, and so is a singlet where that was found to lower it. The main method is ωB97M-V, whose VV10 term is added after convergence, and B2GP-PLYP is a double hybrid. Each species has the spin that is lowest in ωB97M-V, unless all three other functionals put another lower. PBE0, and r²SCAN more so, tend to spread a hole or an extra electron too widely, which makes such ions too stable. An anion counts only if it holds its electron, in ωB97M-V and at its own structure, since the energy of one that doesn't depends on the basis.", "CCSD(T)": "On BHandHLYP's determinant of the same state, in x2c-QZVPPall with diffuse s to f functions (on H, x2c-TZVPPall with diffuse s and p). The empty orbitals are cut to the natural ones with fillings over about 10⁻⁴, and MP2 adds the rest. The valence is correlated, with the outer core of groups 1 to 12 and the filled d shell of groups 13 and 14. It isn't extrapolated to a complete basis.", "shared_terms": "Every method's value includes the same spin–orbit shift, from two-component X2C with Boettger's screening, in a split-valence basis, with 30% exact and 70% non-collinear Slater exchange, whose spin part is scaled where a transition metal's spin would otherwise change. In tests that scaling itself lowered a state by up to 0.14 eV (2% of an ionisation energy), and which states had it isn't recorded. The shift can also miss much of a degenerate level's lowering, which matters most in small radicals of heavy metals. Adiabatic values and thresholds are for 0 K, with the same unscaled zero-point energies. Vertical ones have none. An affinity is positive where the anion lies below the neutral.", "neutrals_whose_search_was_refined_in_PBE0-D3(BJ)_in_dft": ["HfCpH3", "HfH3", "Cp", "HfCpH2"]}, "checks_against_measurements": ["On 24 measured vertical ionisation energies of transition metals' compounds (d⁰ and d¹⁰ halides and oxides, metallocenes and two carbonyls), ωB97M-V is off by a mean of 0.22 eV (2.3%), which passes the limit of 5% that was set beforehand, as do its trends. It had no case like this one, so this counts as unchecked.", "On 23 measured adiabatic ionisation energies of transition metals' compounds (small oxides, carbonyls, Cp compounds and three monofluorides), ωB97M-V is off by a mean of 0.22 eV (2.9%), which passes the limit of 5% that was set beforehand, as do its trends. It had no case like this one, so this counts as unchecked.", "On 36 measured adiabatic electron affinities of transition metals' compounds (mostly oxides and carbonyls, with only two halides), ωB97M-V is off by a mean of 0.20 eV (9.8%), which passes the limit of 12% that was set beforehand, as do its trends. It had no case like this one, so this counts as unchecked.", "On 14 measured vertical detachment energies (two thirds of them of metal halides' closed-shell anions), ωB97M-V is off by a mean of 0.13 eV (2.7%), but that is too few to judge. It gave no value for 1 more. Its mean signed error is -2.0%, and its largest is 0.22 eV. Its differences between related molecules are 17% off, and 5 of the 5 that are clearly not zero have the right sign. The other methods' mean errors are PBE0-D3(BJ) 11.1% on 14, r²SCAN-D4 15.0% on 14, B2GP-PLYP-D3(BJ) 5.4% on 14, CCSD(T) 1.2% on 14.", "On 16 measured thresholds of dissociative ionisation (of halomethanes, three hydrides and three carbonyls), ωB97M-V is off by a mean of 0.25 eV (2.1%), which passes the limit of 3% that was set beforehand, as do its trends. It had no case like this one, so this counts as unchecked.", "Vertical affinities and the other thresholds have no check of their own."], "check_of_the_search": "120 of these molecules, of up to 25 atoms, were drawn at random and calculated again from other starts, with twice the search. Of 63 main-group ones, 59 kept their ionisation energies and adiabatic affinity within 0.05 eV (about 0.5% of an ionisation energy), and in 1 a value changed by over 0.2 eV or only one search found the ion. Of 57 with a transition metal, 54 kept their ionisation energies and adiabatic affinity within 0.05 eV (about 0.5% of an ionisation energy), and in none a value changed by over 0.2 eV or only one search found the ion.", "check_in_a_second_code": "Psi4 1.11 repeated ωB97M-V's single points for 56 small molecules drawn at random, from its own first guess and with no search for the electronic state. Of 99 adiabatic ionisation energies and affinities, 88 agree within 0.02 eV (about 0.2% of an ionisation energy, or 1% of an affinity), and 9 differ by over 0.1 eV. In 8 of those Psi4's total energies are the higher, as they would be if it stopped in a higher state. The median difference is 0.3 meV. ", "doubts": ["Some of these results are doubtful; see the notes after them."], "ionisation": {"vertical_ionisation_energy": {"eV": {"ωB97M-V": 9.76, "PBE0-D3(BJ)": 9.5, "r²SCAN-D4": 9.31, "B2GP-PLYP-D3(BJ)": 9.78, "CCSD(T)": 9.81}, "agreement": "They agree on its sign, and span 0.50 eV (5% of ωB97M-V's).", "of_which_eV": {"spin–orbit": -0.05}}, "adiabatic_ionisation_energy": {"the_ion_is": "rearranged", "eV": {"ωB97M-V": 7.98, "PBE0-D3(BJ)": 7.79, "r²SCAN-D4": 7.83, "B2GP-PLYP-D3(BJ)": 7.95, "CCSD(T)": 8.01}, "agreement": "They agree on its sign, and span 0.22 eV (3% of ωB97M-V's).", "of_which_eV": {"zero-point": 0.08, "spin–orbit": -0.02}}, "the_ion's_relaxation_from_the_neutral's_structure_in_ωB97M-V_eV": -1.89, "the_orbital_that_is_emptied_in_ωB97M-V": {"percent_on": {"C 2p": 86, "Hf 5d": 10}, "rms_radius_Å": 1.7, "without_that_electron_it_is_a": "doublet"}, "notes": ["HfCpH3⁺ has 1 new H–H contact at a bonding distance (0.81 Å).", "A spectrum is unlikely to show the adiabatic value, since that form is so unlike the neutral, and a barrier may lie between them."]}, "attachment": {"vertical_electron_affinity": {"eV": {"ωB97M-V": 0.09, "PBE0-D3(BJ)": 0.18, "r²SCAN-D4": 0.25, "B2GP-PLYP-D3(BJ)": 0.07, "CCSD(T)": 0.12}, "agreement": "They agree on its sign, and span 0.18 eV (200% of ωB97M-V's).", "of_which_eV": {"spin–orbit": 0.04}}, "adiabatic_electron_affinity": {"eV": {"ωB97M-V": 0.34, "PBE0-D3(BJ)": 0.4, "r²SCAN-D4": 0.46, "B2GP-PLYP-D3(BJ)": 0.29, "CCSD(T)": 0.36}, "agreement": "They agree on its sign, and span 0.17 eV (50% of ωB97M-V's).", "of_which_eV": {"zero-point": 0.13, "spin–orbit": 0.01}}, "anion's_vertical_detachment_energy": {"eV": {"ωB97M-V": 0.57, "PBE0-D3(BJ)": 0.62, "r²SCAN-D4": 0.68, "B2GP-PLYP-D3(BJ)": 0.5, "CCSD(T)": 0.55}, "agreement": "They agree on its sign, and span 0.18 eV (32% of ωB97M-V's).", "of_which_eV": {"spin–orbit": 0.01}}, "the_ion's_relaxation_from_the_neutral's_structure_in_ωB97M-V_eV": -0.15, "the_extra_electron's_orbital_in_the_relaxed_anion_in_ωB97M-V": {"percent_on": {"Hf 5d": 69, "C 2p": 23, "beyond the free atoms' filled and partly filled shells": 5}, "rms_radius_Å": 1.9, "without_that_electron_it_is_a": "singlet"}}, "breaking": {"a_threshold_is": "The least energy that an electron has to bring, for two parts at rest in their lowest forms. An ion can appear later than that, since no barrier or rate of breaking is calculated, and attachment happens only at the molecule's resonances, which aren't calculated either. A negative threshold means that the step gives out energy. To break a bond into neutrals or an ion pair, an electron usually has to excite the molecule first, which can take several eV more than the energy given. Only the breaks that are listed were calculated, and another, such as one within a ligand or the loss of H2 or HX, may need less.", "breaks": [{"parts": [{"species": "HfH3", "name": "hafnium trihydride", "spins": {"HfH3": "doublet", "HfH3⁺": "singlet", "HfH3⁻": "singlet"}, "in_ωB97M-V_eV": {"adiabatic ionisation energy": 7.31, "adiabatic electron affinity": 0.44}}, {"species": "Cp", "name": "cyclopentadienyl radical", "spins": {"Cp": "doublet", "Cp⁺": "triplet", "Cp⁻": "singlet"}, "in_ωB97M-V_eV": {"adiabatic ionisation energy": 8.32, "adiabatic electron affinity": 1.78}}], "thresholds": [{"bond dissociation energy at 0 K": "HfCpH3 → HfH3 + Cp", "eV": {"ωB97M-V": 4.99, "PBE0-D3(BJ)": 4.87, "r²SCAN-D4": 4.78, "B2GP-PLYP-D3(BJ)": 5.12, "CCSD(T)": 5.02}, "agreement": "They agree on its sign, and span 0.34 eV (7% of ωB97M-V's).", "of_which_eV": {"zero-point": -0.26, "spin–orbit": 0.03}}, {"dissociative ionisation": "e⁻ + HfCpH3 → HfH3⁺ + Cp + 2 e⁻", "eV": {"ωB97M-V": 12.3, "PBE0-D3(BJ)": 12.22, "r²SCAN-D4": 12.23, "B2GP-PLYP-D3(BJ)": 12.43, "CCSD(T)": 12.34}, "agreement": "They agree on its sign, and span 0.21 eV (2% of ωB97M-V's).", "of_which_eV": {"zero-point": -0.2, "spin–orbit": 0.03}, "dissociation_energy_of_HfCpH3⁺_into_these_in_ωB97M-V_eV": 4.32}, {"dissociative ionisation": "e⁻ + HfCpH3 → HfH3 + Cp⁺ + 2 e⁻", "eV": {"ωB97M-V": 13.31, "PBE0-D3(BJ)": 13.12, "r²SCAN-D4": 12.97, "B2GP-PLYP-D3(BJ)": 13.3, "CCSD(T)": 13.42}, "agreement": "They agree on its sign, and span 0.45 eV (3% of ωB97M-V's).", "of_which_eV": {"zero-point": -0.18, "spin–orbit": 0.03}, "dissociation_energy_of_HfCpH3⁺_into_these_in_ωB97M-V_eV": 5.33}, {"dissociative attachment": "e⁻ + HfCpH3 → HfH3⁻ + Cp", "eV": {"ωB97M-V": 4.55, "PBE0-D3(BJ)": 4.36, "r²SCAN-D4": 4.17, "B2GP-PLYP-D3(BJ)": 4.63, "CCSD(T)": 4.39}, "agreement": "They agree on its sign, and span 0.46 eV (10% of ωB97M-V's).", "of_which_eV": {"zero-point": -0.36, "spin–orbit": -0.04}, "dissociation_energy_of_HfCpH3⁻_into_these_in_ωB97M-V_eV": 4.89}, {"dissociative attachment": "e⁻ + HfCpH3 → HfH3 + Cp⁻", "eV": {"ωB97M-V": 3.21, "PBE0-D3(BJ)": 3.14, "r²SCAN-D4": 3.09, "B2GP-PLYP-D3(BJ)": 3.28, "CCSD(T)": 3.21}, "agreement": "They agree on its sign, and span 0.19 eV (6% of ωB97M-V's).", "of_which_eV": {"zero-point": -0.26, "spin–orbit": 0.03}, "dissociation_energy_of_HfCpH3⁻_into_these_in_ωB97M-V_eV": 3.55}, {"ion pair": "e⁻ + HfCpH3 → HfH3⁺ + Cp⁻ + e⁻", "eV": {"ωB97M-V": 10.52, "PBE0-D3(BJ)": 10.49, "r²SCAN-D4": 10.54, "B2GP-PLYP-D3(BJ)": 10.59, "CCSD(T)": 10.52}, "agreement": "They agree on its sign, and span 0.10 eV (1% of ωB97M-V's).", "of_which_eV": {"zero-point": -0.19, "spin–orbit": 0.03}}]}, {"parts": [{"species": "HfCpH2", "name": "(cyclopentadienyl)dihydridohafnium", "spins": {"HfCpH2": "doublet", "HfCpH2⁺": "singlet", "HfCpH2⁻": "singlet"}, "in_ωB97M-V_eV": {"adiabatic ionisation energy": 6.32, "adiabatic electron affinity": 0.37}}, {"species": "H", "name": "hydrogen atom", "spins": {"H": "doublet", "H⁺": "singlet", "H⁻": "singlet"}, "in_ωB97M-V_eV": {"adiabatic ionisation energy": 13.45, "adiabatic electron affinity": 0.76}}], "thresholds": [{"bond dissociation energy at 0 K": "HfCpH3 → HfCpH2 + H", "eV": {"ωB97M-V": 3.38, "PBE0-D3(BJ)": 3.22, "r²SCAN-D4": 3.25, "B2GP-PLYP-D3(BJ)": 3.3, "CCSD(T)": 3.36}, "agreement": "They agree on its sign, and span 0.16 eV (5% of ωB97M-V's).", "of_which_eV": {"zero-point": -0.22, "spin–orbit": -0.02}}, {"dissociative ionisation": "e⁻ + HfCpH3 → HfCpH2⁺ + H + 2 e⁻", "eV": {"ωB97M-V": 9.7, "PBE0-D3(BJ)": 9.52, "r²SCAN-D4": 9.65, "B2GP-PLYP-D3(BJ)": 9.62, "CCSD(T)": 9.73}, "agreement": "They agree on its sign, and span 0.21 eV (2% of ωB97M-V's).", "of_which_eV": {"zero-point": -0.13, "spin–orbit": -0.01}, "dissociation_energy_of_HfCpH3⁺_into_these_in_ωB97M-V_eV": 1.72}, {"dissociative ionisation": "e⁻ + HfCpH3 → HfCpH2 + H⁺ + 2 e⁻", "eV": {"ωB97M-V": 16.83, "PBE0-D3(BJ)": 16.86, "r²SCAN-D4": 16.86, "B2GP-PLYP-D3(BJ)": 16.88, "CCSD(T)": 16.96}, "agreement": "They agree on its sign, and span 0.13 eV (1% of ωB97M-V's).", "of_which_eV": {"zero-point": -0.22, "spin–orbit": -0.02}, "dissociation_energy_of_HfCpH3⁺_into_these_in_ωB97M-V_eV": 8.85}, {"dissociative attachment": "e⁻ + HfCpH3 → HfCpH2⁻ + H", "eV": {"ωB97M-V": 3.01, "PBE0-D3(BJ)": 2.84, "r²SCAN-D4": 2.86, "B2GP-PLYP-D3(BJ)": 2.87, "CCSD(T)": 2.83}, "agreement": "They agree on its sign, and span 0.18 eV (6% of ωB97M-V's).", "of_which_eV": {"zero-point": -0.31, "spin–orbit": -0.05}, "dissociation_energy_of_HfCpH3⁻_into_these_in_ωB97M-V_eV": 3.35}, {"dissociative attachment": "e⁻ + HfCpH3 → HfCpH2 + H⁻", "eV": {"ωB97M-V": 2.62, "PBE0-D3(BJ)": 2.64, "r²SCAN-D4": 2.57, "B2GP-PLYP-D3(BJ)": 2.79, "CCSD(T)": 2.64}, "agreement": "They agree on its sign, and span 0.22 eV (8% of ωB97M-V's).", "of_which_eV": {"zero-point": -0.22, "spin–orbit": -0.02}, "dissociation_energy_of_HfCpH3⁻_into_these_in_ωB97M-V_eV": 2.96}, {"ion pair": "e⁻ + HfCpH3 → HfCpH2⁺ + H⁻ + e⁻", "eV": {"ωB97M-V": 8.94, "PBE0-D3(BJ)": 8.94, "r²SCAN-D4": 8.97, "B2GP-PLYP-D3(BJ)": 9.12, "CCSD(T)": 9.0}, "agreement": "They agree on its sign, and span 0.18 eV (2% of ωB97M-V's).", "of_which_eV": {"zero-point": -0.13, "spin–orbit": -0.01}}]}], "notes": ["In ωB97M-V the lowest dissociative ionisation here is e⁻ + HfCpH3 → HfCpH2⁺ + H + 2 e⁻, at 9.70 eV. It's the lowest in the other methods too.", "In ωB97M-V the lowest dissociative attachment here is e⁻ + HfCpH3 → HfCpH2 + H⁻, at 2.62 eV. It's the lowest in the other methods too."]}, "structures": [{"species": "HfCpH3", "spin": "singlet", "in_ωB97X-D3(BJ)": {"parts": [{"part": "Hf", "count": 1, "Hirshfeld_charge_e": 0.56}, {"part": "Cp", "count": 1, "distances_Å": {"Hf–C": [2.477, 2.477, 2.481, 2.482, 2.487]}, "Hirshfeld_charge_e": 0.05}, {"part": "H", "count": 3, "distances_Å": {"Hf–H": 1.869}, "Hirshfeld_charge_e": -0.2}], "angles_degrees": {"Cp–Hf–H": [109, 110], "H–Hf–H": [109, 110]}, "zero_point_energy_eV": 2.793, "atoms_Å": "Hf 0.000 0.000 0.000; C -2.440 -0.257 -0.371; C -1.918 -1.559 -0.161; C -1.452 -1.641 1.176; C -1.673 -0.380 1.787; C -2.288 0.473 0.835; H -2.861 0.118 -1.304; H -1.863 -2.352 -0.909; H -0.988 -2.508 1.643; H -1.396 -0.102 2.805; H -2.570 1.513 0.999; H 0.365 1.679 0.734; H 0.027 0.133 -1.864; H 1.293 -1.225 0.562"}}, {"species": "HfCpH3⁺", "spin": "doublet", "⟨S²⟩_in_ωB97M-V": 0.75, "starts_relaxed": {"by the learned potential": 24, "by DFT": 3}, "in_ωB97X-D3(BJ)": {"parts": [{"part": "Hf", "count": 1, "Hirshfeld_charge_e": 0.8, "Hirshfeld_spin": 0.73}, {"part": "Cp", "count": 1, "distances_Å": {"Hf–C": [2.381, 2.4, 2.404, 2.422, 2.424]}, "Hirshfeld_charge_e": 0.24, "Hirshfeld_spin": 0.11}, {"part": "H", "count": 1, "distances_Å": {"Hf–H": 2.064}, "Hirshfeld_charge_e": 0.07, "Hirshfeld_spin": 0.07}, {"part": "H", "count": 1, "distances_Å": {"Hf–H": 2.103}, "Hirshfeld_charge_e": 0.06, "Hirshfeld_spin": 0.07}, {"part": "H", "count": 1, "distances_Å": {"Hf–H": 1.834}, "Hirshfeld_charge_e": -0.16, "Hirshfeld_spin": 0.01}], "angles_degrees": {"Cp–Hf–H": [103, 108, 109], "H–Hf–H": [23, 90, 108]}, "zero_point_energy_eV": 2.87, "atoms_Å": "Hf 0.000 0.000 0.000; C -2.366 0.243 -0.323; C -2.133 -1.146 -0.115; C -1.639 -1.315 1.206; C -1.565 -0.038 1.824; C -2.007 0.931 0.879; H -2.782 0.696 -1.224; H -2.319 -1.945 -0.836; H -1.354 -2.264 1.667; H -1.225 0.166 2.839; H -2.105 2.002 1.064; H 0.046 2.001 -0.505; H 0.006 1.688 -1.255; H 1.108 0.336 1.422"}}, {"species": "HfCpH3⁻", "spin": "doublet", "⟨S²⟩_in_ωB97M-V": 0.75, "starts_relaxed": {"by the learned potential": 24, "by DFT": 2}, "in_ωB97X-D3(BJ)": {"parts": [{"part": "Hf", "count": 1, "Hirshfeld_charge_e": 0.21, "Hirshfeld_spin": 0.62}, {"part": "Cp", "count": 1, "distances_Å": {"Hf–C": [2.368, 2.434, 2.434, 2.569, 2.57]}, "Hirshfeld_charge_e": -0.44, "Hirshfeld_spin": 0.32}, {"part": "H", "count": 2, "distances_Å": {"Hf–H": 1.922}, "Hirshfeld_charge_e": -0.25, "Hirshfeld_spin": 0.02}, {"part": "H", "count": 1, "distances_Å": {"Hf–H": 1.963}, "Hirshfeld_charge_e": -0.27, "Hirshfeld_spin": 0.01}], "angles_degrees": {"Cp–Hf–H": [107, 131], "H–Hf–H": [102, 103]}, "zero_point_energy_eV": 2.668, "atoms_Å": "Hf 0.000 0.000 0.000; C -2.527 -0.076 -0.460; C -1.984 -1.383 -0.277; C -1.500 -1.483 1.076; C -1.735 -0.203 1.695; C -2.375 0.641 0.740; H -2.924 0.320 -1.394; H -1.963 -2.172 -1.030; H -1.126 -2.383 1.567; H -1.490 0.072 2.721; H -2.634 1.689 0.894; H 0.322 1.780 0.648; H -0.001 0.255 -1.905; H 1.701 -0.921 0.334"}}], "notes_on_the_results": {"doubts": ["The triplet of HfH3⁻ lies too close to its singlet to be sure of its spin.", "In the reference determinant of CCSD(T), HfH3⁻ is a mixture of spins (⟨S²⟩ is 0.38, against 0.00 for a pure singlet), which makes CCSD(T) less sure.", "The methods disagree on the spin of HfCpH2⁻: the triplet is lower in PBE0-D3(BJ) and r²SCAN-D4, by up to 0.13 eV. The relaxed HfCpH2⁻ is taken as the singlet in every method."]}, "run_times": ["ωB97X-D3(BJ) relaxations of a neutral species, with its vibrations, and its single points in four functionals and with spin–orbit coupling, and its ions at that structure, its Hartree–Fock orbitals and its dipole in small fields, in PySCF, 2 runs (13 to 14 atoms): 659 to 751 s each on 8 vCPUs (AMD EPYC, Intel Xeon).", "CCSD(T) in a quadruple-zeta basis, in PySCF, 12 runs (13 to 14 atoms): 276 to 3,991 s each on 16 vCPUs (AMD EPYC, Intel Xeon).", "search over the ions' shapes, conformers and spins, with the learned potential OrbMol-v2, 4 runs (4 to 14 atoms): 20 to 111 s each on 4 vCPUs (AMD EPYC).", "ωB97X-D3(BJ) relaxations of a cation, with its vibrations, and its single points in four functionals and with spin–orbit coupling, in PySCF, 2 runs (13 to 14 atoms): 420 to 836 s each on 8 vCPUs (AMD EPYC, Intel Xeon).", "ωB97X-D3(BJ) relaxations of an anion, with its vibrations, and its single points in four functionals and with spin–orbit coupling, in PySCF, 2 runs (13 to 14 atoms): 730 to 872 s each on 8 vCPUs (AMD EPYC, Intel Xeon).", "ωB97X-D3(BJ) relaxations of a neutral species, with its vibrations, and its single points in four functionals and with spin–orbit coupling, and its ions at that structure, its Hartree–Fock orbitals and its dipole in small fields, in PySCF, 3 runs (1 to 10 atoms): 6 to 519 s each on 4 vCPUs (AMD EPYC).", "CCSD(T) in a quadruple-zeta basis, in PySCF, 6 runs (1 to 4 atoms): 4 to 101 s each on 4 vCPUs (AMD EPYC).", "ωB97X-D3(BJ) relaxations of a cation, with its vibrations, and its single points in four functionals and with spin–orbit coupling, in PySCF, 3 runs (1 to 10 atoms): 4 to 537 s each on 4 vCPUs (AMD EPYC).", "ωB97X-D3(BJ) relaxations of an anion, with its vibrations, and its single points in four functionals and with spin–orbit coupling, in PySCF, 3 runs (1 to 10 atoms): 4 to 441 s each on 4 vCPUs (AMD EPYC).", "CCSD(T) in a quadruple-zeta basis, in PySCF, 3 runs (10 atoms): 145 to 487 s each on 8 vCPUs (AMD EPYC, Intel Xeon)."]}